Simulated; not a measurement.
{"material": "amorphous SiO₂/largely crystalline HfO₂ with an oxide layer of 75% Sr and 25% Ho", "family": "dipole layers between amorphous silica and largely crystalline hafnia", "design": {"dopant": "Sr", "codopant": "Ho", "share": 25}, "added_cations_1e14_per_cm2": {"Ho": 1.81, "Sr": 5.44}, "method": "Learned potentials made this structure. NEP89 quenched the two films, and PET-MAD relaxed them, and then, with every mass set to 25 u, melted the middle of the stack at 5000 K, held it at 3200 K for 4.5 ps, cooled it to 1400 K in 9 ps and then to 100 K, and relaxed it. r²SCAN in our DFT code at 500 eV (PAW, Γ point, dipole correction) then relaxed it for up to 12 steps, towards 0.12 eV/Å. Atoms tagged 0 stayed where the potentials put them, and those tagged 2 moved as one body. The undoped stacks' and crystalline oxides' values were calculated beforehand in our DFT code, with the same PAW files. A threshold shift is the vacuum step of a blank, which is the same stack with a layer of HfO₂, less this stack's. The learned potential is poor for open 4f shells, so it melted Y in place of Ho, and only the DFT relaxation tells the two apart. There Ho is trivalent, with its 4f electrons held in the core, so their levels are left out of the gap.", "check_against_measurements": "This method missed its check: for six elements, differences between mean shifts were 0.32 V off, where 0.25 was allowed and predicting no change gives 0.44. That supports a large change's direction, and not its size. The other quantities are unchecked. No measured shift was compared for Ho. Measured with Sr alone, in other stacks: the most negative of five caps of unknown dose (Kirsch et al., Applied Physics Letters, 2008), whose shifts were 0.25 to 0.6 V in size (Sivasubramani et al., VLSI Symposium 2007).", "limits": "There is no silicon channel, gate metal or fixed charge, and the layer was put at the interface by hand. The potentials have no explicit long-range electrostatics. PET-MAD's energies favour large dipoles more than r²SCAN's do, so it probably exaggerates differences between layers. The slab's free faces can set its gap. The melt's height is fixed by an assumed volume for each oxide, which the added thickness mostly repeats.", "note": "This is one small glass. Its step scatters from glass to glass by 0.6 to 1.2 V, depending on the layer, so only the mean of many is a prediction. A state's shares are as our DFT code divides it among the atoms, and another division would give other shares.", "caution": "Some of these results are doubtful; see the notes after them.", "zero_of_the_shifts": "The blank only adds HfO₂ to HfO₂, which should shift nothing, yet its vacuum step lies 0.26 ± 0.05 V from that of the stack with no layer, for an unknown cause. So the zero of these shifts is unsure by about that much, and those from the blank were mostly more negative than the measured ones.", "threshold_shift_of_all_cells_V": {"mean": -0.954, "standard_error": 0.081, "cells": 128, "mean_from_the_stack_with_no_layer": -0.689}, "r2SCAN": {"vacuum_step_hafnia_less_silica_eV": -1.212, "slab_gap_eV": 3.868, "highest_filled_state_shares": {"Si": 0.0, "O": 0.94, "Hf": 0.0, "Sr": 0.03, "Ho": 0.02}, "lowest_empty_state_shares": {"Si": 0.0, "O": 0.4, "Hf": 0.6, "Sr": 0.0, "Ho": 0.0}, "threshold_shift_V": -0.641, "largest_force_left_eV_per_angstrom": 0.756, "dopants": {"Ho": {"effective_coordination_number": 5.71, "oxygen_bond_angstrom": 2.219, "share_of_its_oxygens_on_Si": 0.25, "share_of_its_oxygens_on_Hf": 0.67}, "Sr": {"effective_coordination_number": 4.88, "oxygen_bond_angstrom": 2.537, "share_of_its_oxygens_on_Si": 0.58, "share_of_its_oxygens_on_Hf": 0.54}}, "Si_O_Si_bridges": 41, "oxygens_on_one_Si": 14, "O_O_bonds": 0}, "structure_from_the_learned_potentials": {"cell_angstrom": [10.5, 10.5, 29.0], "elements": "Si Si Si O O O O O Si O O O O O O O O O Si O Si O O O Si O O O O O Si O Si O O Si Si O Si Si Si O O O Si O O O Si O O Si O Si Si O O O O O O O O Si O O O Si Si O Si Si Hf O O Hf Hf O Hf O O O O O O Hf O Hf O Hf Hf O O Hf Hf O O O O Hf O O Hf O O O O Hf Hf Hf O Hf O O O O O Hf O O O O O Hf O Hf Hf O Hf O O O Hf O Hf O O O O O Hf O O O O Sr O Sr O Sr Ho O O O Sr O O O Ho Sr Sr", "tags": "10100011001001011011010010101011010110001111011001101101000110010101100012212221222112122222121212221112112111221111212111212122111122222121112111111111111111111", "positions_angstrom": [[4.741, 8.619, 11.045], [5.356, 6.507, 5.872], [5.609, 1.44, 9.161], [4.18, 5.397, 5.712], [1.628, 4.806, 5.64], [1.114, 8.47, 7.807], [4.892, 1.79, 10.587], [3.164, 5.428, 13.387], [8.049, 5.33, 6.084], [6.78, 2.412, 8.537], [6.792, 2.278, 15.951], [6.089, 2.103, 6.02], [2.906, 4.525, 7.936], [2.708, 0.592, 11.862], [0.042, 10.028, 6.008], [4.434, 1.697, 13.364], [5.445, 4.523, 12.512], [6.75, 5.894, 5.279], [2.83, 5.602, 9.23], [5.916, 9.571, 11.769], [1.043, 8.726, 6.214], [5.541, 7.876, 9.814], [2.514, 9.02, 5.655], [9.442, 9.755, 8.34], [0.657, 1.786, 9.459], [4.476, 9.098, 7.559], [3.681, 9.507, 10.156], [7.927, 3.803, 6.593], [8.603, 9.548, 11.075], [8.487, 1.21, 6.79], [0.184, 4.676, 10.533], [2.111, 1.083, 9.555], [0.017, 8.71, 8.964], [10.214, 4.691, 12.041], [3.513, 2.834, 5.999], [8.261, 2.983, 16.083], [9.314, 0.436, 11.741], [0.571, 7.324, 5.554], [4.574, 1.642, 6.372], [4.758, 7.742, 8.393], [3.857, 1.858, 11.866], [10.092, 1.191, 10.542], [6.532, 0.12, 9.497], [3.092, 3.281, 11.876], [0.358, 5.767, 5.993], [0.721, 3.326, 9.802], [10.078, 0.368, 13.116], [5.62, 6.753, 7.455], [9.351, 6.058, 8.519], [1.365, 5.706, 9.982], [9.198, 4.993, 9.725], [4.083, 9.208, 5.978], [3.835, 5.288, 10.485], [6.605, 8.129, 14.901], [9.804, 0.37, 7.212], [9.647, 7.425, 9.34], [4.896, 7.964, 5.253], [0.142, 5.61, 7.614], [4.504, 1.344, 7.977], [7.711, 1.066, 11.864], [6.521, 7.37, 16.383], [0.369, 1.413, 7.916], [4.37, 0.25, 5.554], [3.896, 4.764, 12.066], [9.456, 5.36, 5.258], [7.312, 6.798, 14.164], [3.315, 7.041, 8.559], [2.302, 10.265, 10.454], [7.134, 10.27, 10.949], [8.207, 6.273, 7.405], [3.06, 4.377, 6.312], [7.349, 2.369, 7.001], [6.379, 7.572, 18.51], [9.936, 5.106, 23.69], [6.439, 7.913, 23.746], [8.203, 10.086, 19.597], [1.19, 9.064, 23.315], [9.938, 10.356, 23.692], [8.187, 3.813, 23.319], [2.95, 0.625, 20.056], [1.188, 7.594, 21.924], [1.186, 5.069, 21.732], [2.937, 5.106, 23.686], [4.485, 8.636, 18.404], [2.783, 2.736, 15.93], [2.938, 1.23, 22.216], [6.444, 9.023, 19.948], [8.19, 9.063, 23.319], [6.435, 2.663, 23.747], [6.437, 1.227, 22.221], [1.187, 3.814, 23.314], [8.185, 2.342, 21.933], [6.371, 1.043, 20.015], [2.939, 6.48, 22.216], [8.2, 4.841, 19.625], [4.696, 10.319, 21.734], [4.834, 6.128, 18.147], [2.939, 7.916, 23.742], [4.693, 5.07, 21.734], [4.688, 3.814, 23.317], [2.952, 3.594, 19.594], [2.956, 6.169, 20.002], [1.12, 10.214, 19.61], [8.188, 7.593, 21.93], [8.171, 1.045, 18.179], [7.702, 9.293, 14.879], [8.187, 5.066, 21.736], [3.014, 7.183, 18.02], [9.994, 2.185, 18.259], [2.934, 2.351, 17.851], [4.69, 7.594, 21.928], [9.936, 1.228, 22.219], [4.69, 0.994, 17.998], [9.949, 9.064, 19.883], [4.76, 3.497, 17.797], [6.509, 6.23, 20.1], [8.187, 10.317, 21.737], [6.377, 2.213, 18.236], [6.437, 5.104, 23.693], [8.119, 8.701, 18.105], [1.093, 3.489, 17.884], [1.841, 9.269, 14.492], [1.186, 10.319, 21.732], [8.143, 6.12, 15.966], [9.941, 7.915, 23.742], [4.774, 10.242, 19.606], [4.692, 9.064, 23.317], [1.186, 2.343, 21.925], [1.2, 4.758, 19.586], [9.994, 1.041, 20.03], [1.621, 8.659, 18.433], [9.908, 6.147, 20.087], [6.439, 6.477, 22.22], [4.688, 2.344, 21.927], [9.937, 6.478, 22.218], [6.438, 10.354, 23.695], [2.939, 10.356, 23.685], [9.865, 3.655, 19.706], [2.936, 2.666, 23.74], [1.175, 0.96, 17.989], [4.685, 4.765, 19.561], [1.222, 6.031, 18.056], [9.938, 2.665, 23.744], [9.638, 2.148, 16.085], [6.496, 3.672, 19.684], [6.354, 0.543, 14.081], [5.182, 8.732, 14.533], [10.044, 9.343, 15.089], [8.068, 6.111, 18.03], [1.263, 4.951, 15.791], [3.261, 7.731, 14.149], [2.958, 6.677, 16.119], [9.871, 6.945, 16.006], [3.999, 7.765, 12.108], [1.873, 1.078, 14.133], [0.975, 9.303, 10.228], [8.31, 4.298, 15.1], [8.2, 3.548, 17.665], [10.044, 7.512, 18.386], [4.707, 3.84, 14.927], [7.79, 5.202, 12.217]]}, "structure_after_r2SCAN": {"cell_angstrom": [10.5, 10.5, 29.0], "elements": "Si Si Si O O O O O Si O O O O O O O O O Si O Si O O O Si O O O O O Si O Si O O Si Si O Si Si Si O O O Si O O O Si O O Si O Si Si O O O O O O O O Si O O O Si Si O Si Si Hf O O Hf Hf O Hf O O O O O O Hf O Hf O Hf Hf O O Hf Hf O O O O Hf O O Hf O O O O Hf Hf Hf O Hf O O O O O Hf O O O O O Hf O Hf Hf O Hf O O O Hf O Hf O O O O O Hf O O O O Sr O Sr O Sr Ho O O O Sr O O O Ho Sr Sr", "tags": "10100011001001011011010010101011010110001111011001101101000110010101100012212221222112122222121212221112112111221111212111212122111122222121112111111111111111111", "positions_angstrom": [[4.699, 8.587, 10.941], [5.356, 6.507, 5.872], [5.615, 1.402, 9.142], [4.18, 5.397, 5.712], [1.628, 4.806, 5.64], [1.114, 8.47, 7.807], [4.903, 1.736, 10.548], [2.757, 5.24, 12.891], [8.049, 5.33, 6.084], [6.78, 2.412, 8.537], [7.27, 1.348, 15.481], [6.089, 2.103, 6.02], [2.906, 4.525, 7.936], [2.825, 0.346, 11.954], [0.042, 10.028, 6.008], [4.922, 1.417, 13.203], [5.29, 4.385, 12.479], [6.75, 5.894, 5.279], [2.832, 5.581, 9.199], [5.862, 9.483, 11.725], [1.043, 8.726, 6.214], [5.581, 7.863, 9.768], [2.514, 9.02, 5.655], [9.442, 9.755, 8.34], [0.634, 1.774, 9.467], [4.476, 9.098, 7.559], [3.694, 9.516, 10.023], [7.927, 3.803, 6.593], [8.529, 9.432, 10.927], [8.487, 1.21, 6.79], [0.228, 4.674, 10.49], [2.061, 1.069, 9.691], [0.017, 8.71, 8.964], [10.238, 4.631, 11.996], [3.513, 2.834, 5.999], [8.687, 2.124, 15.477], [9.302, 0.286, 11.6], [0.571, 7.324, 5.554], [4.574, 1.642, 6.372], [4.758, 7.742, 8.393], [3.993, 1.609, 11.931], [9.98, 1.227, 10.462], [6.517, 0.074, 9.455], [3.105, 2.961, 11.964], [0.358, 5.767, 5.993], [0.747, 3.332, 9.741], [10.192, -0.125, 12.83], [5.62, 6.753, 7.455], [9.351, 6.058, 8.519], [1.374, 5.739, 9.966], [9.212, 4.962, 9.698], [4.083, 9.208, 5.978], [3.827, 5.002, 10.347], [6.975, 7.327, 14.247], [9.804, 0.37, 7.212], [9.662, 7.414, 9.349], [4.896, 7.964, 5.253], [0.142, 5.61, 7.614], [4.504, 1.344, 7.977], [7.748, 0.984, 11.791], [6.961, 6.464, 15.675], [0.369, 1.413, 7.916], [4.37, 0.25, 5.554], [3.782, 4.486, 11.918], [9.456, 5.36, 5.258], [7.794, 6.109, 13.432], [3.315, 7.041, 8.559], [2.318, 10.202, 10.491], [7.079, 10.211, 10.924], [8.207, 6.273, 7.405], [3.06, 4.377, 6.312], [7.349, 2.369, 7.001], [6.879, 6.582, 17.793], [10.455, 4.107, 22.957], [6.958, 6.914, 23.012], [8.715, 9.074, 18.863], [1.709, 8.065, 22.581], [10.457, 9.357, 22.958], [8.706, 2.814, 22.586], [3.47, -0.305, 19.258], [1.707, 6.595, 21.19], [1.705, 4.07, 20.999], [3.456, 4.107, 22.952], [4.988, 7.612, 17.699], [3.257, 1.865, 15.445], [3.457, 0.231, 21.482], [6.945, 8.031, 19.225], [8.709, 8.064, 22.585], [6.954, 1.664, 23.013], [6.956, 0.228, 21.488], [1.706, 2.815, 22.58], [8.704, 1.343, 21.199], [6.881, 0.028, 19.312], [3.458, 5.481, 21.482], [8.702, 3.9, 18.883], [5.215, 9.32, 21.0], [5.355, 5.066, 17.395], [3.458, 6.917, 23.008], [5.212, 4.071, 21.001], [5.207, 2.815, 22.583], [3.44, 2.657, 18.986], [3.468, 5.208, 19.288], [1.63, 9.232, 18.854], [8.708, 6.594, 21.196], [8.71, 0.061, 17.49], [7.971, 8.558, 14.174], [8.706, 4.068, 21.002], [3.516, 6.163, 17.389], [10.477, 1.251, 17.608], [3.378, 1.371, 17.322], [5.209, 6.595, 21.194], [10.455, 0.229, 21.485], [5.294, -0.08, 17.204], [10.475, 8.077, 19.094], [5.248, 2.446, 17.251], [7.021, 5.248, 19.37], [8.706, 9.318, 21.003], [6.909, 1.227, 17.608], [6.956, 4.105, 22.959], [8.607, 7.689, 17.4], [1.589, 2.493, 17.323], [1.686, 8.349, 14.112], [1.705, 9.32, 20.998], [8.606, 5.304, 15.202], [10.46, 6.916, 23.008], [5.292, 9.237, 18.853], [5.21, 8.065, 22.583], [1.705, 1.344, 21.191], [1.653, 3.818, 18.884], [10.528, 0.055, 19.321], [2.168, 7.672, 17.73], [10.411, 5.206, 19.313], [6.958, 5.478, 21.486], [5.207, 1.345, 21.193], [10.456, 5.48, 21.484], [6.957, 9.355, 22.961], [3.458, 9.357, 22.951], [10.339, 2.685, 19.072], [3.455, 1.667, 23.006], [1.637, -0.032, 17.214], [5.212, 3.758, 18.889], [1.701, 5.056, 17.31], [10.457, 1.666, 23.01], [10.168, 1.507, 15.413], [7.022, 2.696, 19.058], [6.044, -0.331, 14.366], [5.452, 7.779, 14.091], [10.111, 7.883, 13.22], [8.567, 5.138, 17.238], [1.676, 4.159, 14.886], [3.356, 7.096, 13.795], [3.514, 5.648, 15.48], [10.365, 6.003, 15.214], [3.817, 7.643, 11.812], [1.607, 0.183, 14.238], [0.961, 9.249, 10.264], [8.466, 3.429, 14.501], [8.694, 2.589, 17.093], [10.578, 6.573, 17.543], [5.124, 3.364, 14.869], [7.685, 4.234, 11.794]]}, "notes_on_the_results": {"known_limit": "Where our DFT code holds a lanthanide's 4f shell in the core, it uses pslibrary's PAW files with an added f projector. That projector was set by agreement with VASP, so a repeat in VASP isn't wholly independent. "}, "run_times": ["melt and quench of 2 cells with the learned potential PET-MAD, 64 runs (161 atoms): 2,515 to 6,656 s each on 4 vCPUs (AMD EPYC, Intel Xeon).", "r²SCAN relaxation in our DFT code, 128 runs (161 atoms): 128 to 1,848 s each on 16 vCPUs (AMD EPYC, Intel Xeon).", "HSE06 single point in our DFT code, 4 runs (161 atoms): 502 to 836 s each on 16 vCPUs (AMD EPYC, Intel Xeon)."]}